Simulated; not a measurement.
{"formula": "CrF3", "space_group": "R-3c", "property": "relaxed structure and ground state", "method": {"name": "MS2", "program": "VASP 6.6.1", "in_general": "The crystal is relaxed with density functional theory in VASP, a plane-wave PAW code, using MS2, a meta-GGA functional, with spin. DFT starts from a learned potential's guess (PET-MAD or PET-OMat) where that lies near the starting structure, and from the starting structure too where the guess goes far. A few collinear magnetic orders are tried wherever a moment survives, and the relaxation keeps the starting symmetry unless such an order lowers it. All this is at 0 K, for perfectly ordered crystals, without zero-point energy, spin–orbit coupling, a Hubbard U or long-range dispersion forces. VASP gives the energies, forces and stresses, and our own optimiser moves the atoms and the cell, with the stress corrected for the finite cutoff. In our tests, runs on one structure settled in states up to 0.17 eV per atom apart, and volumes were up to 8% too small."}, "values": {"volume_Å3_per_atom": 11.93, "density_g_per_cm3": 3.79, "formation_energy_eV_per_atom": -2.866, "band_gap_eV": 3.22, "least_direct_gap_eV": 3.22, "magnetic_order": "antiferromagnetic", "net_spin_moment_μB_per_formula_unit": 0.0, "largest_atomic_spin_moment_μB": 2.35}, "structure": {"cell": {"a": 4.996, "c": 13.245}, "sites": [["Cr", "6b", 0, 0, 0], ["F", "18e", 0.3811, 0, 0.25]], "relaxed_in": "MS2", "starting_structure": "a measured one from the Crystallography Open Database", "before_relaxation": {"space_group": "R-3c", "cell": {"a": 4.986, "c": 13.214}, "sites": [["Cr", "6b", 0, 0, 0], ["F", "18e", 0.3847, 0, 0.25]]}}, "measured": ["Measured at an unlisted temperature: a = 4.986 Å and c = 13.214 Å (Acta Crystallographica B, 2004; COD 2102652). The relaxed volume is 0.6% larger. In the measured cell, the relaxed fractional coordinates put every atom within 0.02 Å of its measured place."], "notes_on_the_results": {"notes": ["Relaxed CrF₃: space group R-3c, 8 atoms in the primitive cell, 11.93 Å³ per atom, 3.79 g/cm³", "Neighbours: Cr has 6 F at 1.91 Å [CrF₆ octahedron]. F has 2 Cr at 1.91 Å (144° apart). The shortest Cr–Cr distance is 3.63 Å.", "Formation energy: −2.866 eV per atom, from antiferromagnetic bcc Cr (space group Im-3m) and F₂ molecules.", "Magnetism: antiferromagnetic, with no net moment. Spins are opposed in all of the Cr–Cr pairs at 3.63 Å and in none at 5.00 Å. The spins form alternating (001) layers, 2.2 Å apart. The pairs that F bridges at over 140° are Cr–F–Cr at 3.63 Å (144°), all opposed. The moments within atomic spheres, whose radii are about 0.4 of each atom's shortest bond and so grow with it, are Cr ±2.35 μB.", "This is the lowest state found from seven collinear starts. On the structure relaxed from parallel spins, rougher runs with fewer k-points give the states these energies in meV per Cr, by the share of Cr–Cr pairs that are opposed: this order (all at 3.62 Å and none at 4.97 Å), −19.2; 2/3 at 3.62 Å and 2/3 at 4.97 Å, −12.3; half at 3.62 Å and 2/3 at 4.97 Å, −9.2; half at 3.62 Å and none at 4.97 Å, −9.0; parallel, 0. With each relaxed and with the full k-points, this state lies 21 meV per Cr below parallel spins. In the rougher runs, another order has nearly this one's energy, and a gap in MS2 that is about 0.3 eV narrower. The list leaves out further states, from −5.9 up.", "Band gap (MS2): 3.22 eV, direct, at the zone-boundary point k = (0, 0.5, 1). The conduction bands are as low at Γ, to within 0.01 eV. Here k is in the reciprocal axes of the conventional cell."]}, "run_times": {"this_calculation": ["The learned potential PET-OMat, first guess at the structure, which DFT may not use (8 atoms): 12 s on 4 vCPUs (Intel Xeon).", "VASP, MS2 single point, 9 runs: from 1.9 min (8 atoms, 4×4×4 k-mesh, spin-polarised, light settings) to 13 min (8 atoms, 4×4×4 k-mesh, light settings) on 4 vCPUs, summing to 52 min.", "VASP, MS2 single point (8 atoms, 6×6×6 k-mesh, spin-polarised): 4.1 min on 16 vCPUs (AMD EPYC).", "The learned potential PET-OMat, finite-difference Hessian to precondition DFT's relaxation, 2 runs (8 atoms): 10 to 11 s each on 4 vCPUs (AMD EPYC).", "VASP, MS2 relaxation, 2 runs (8 atoms, 4×4×4 k-mesh, spin-polarised): 7.1 min (3 steps) and 11 min (4 steps) on 16 vCPUs (AMD EPYC).", "VASP, MS2 single point with band energies (8 atoms, 6×6×6 k-mesh, bands at 214 k-points, spin-polarised): 15 min on 16 vCPUs (AMD EPYC).", "Together these used 14 vCPU-hours."]}}